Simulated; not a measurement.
{"formula": "CuSiO3·H2O", "space_group": "R-3", "property": "relaxed structure and ground state", "method": {"name": "PBE", "program": "dft", "in_general": "The crystal is relaxed with density functional theory in a plane-wave PAW code, using PBE, a GGA functional, with spin. DFT starts from a learned potential's guess (PET-MAD or PET-OMat) where that lies near the starting structure, and from the starting structure too where the guess goes far. A few collinear magnetic orders are tried wherever a moment survives, and the relaxation keeps the starting symmetry unless such an order lowers it. All this is at 0 K, for perfectly ordered crystals, without zero-point energy, spin–orbit coupling, a Hubbard U or long-range dispersion forces."}, "values": {"volume_Å3_per_atom": 10.29, "density_g_per_cm3": 3.18, "formation_energy_eV_per_atom": -1.524, "band_gap_eV": 0.95, "least_direct_gap_eV": 0.95, "magnetic_order": "antiferromagnetic", "net_spin_moment_μB_per_formula_unit": 0.0, "largest_atomic_spin_moment_μB": 0.59}, "structure": {"cell": {"a": 14.767, "c": 7.849}, "sites": [["Cu", "18f", 0.0046, 0.4065, 0.4351], ["H", "18f", 0.0269, 0.1493, 0.9607], ["H", "18f", 0.0591, 0.8894, 0.1915], ["Si", "18f", 0.0412, 0.8242, 0.5419], ["O", "18f", 0.0181, 0.7187, 0.4368], ["O", "18f", 0.0454, 0.8671, 0.0719], ["O", "18f", 0.0652, 0.5589, 0.3823], ["O", "18f", 0.0718, 0.1805, 0.4177]], "relaxed_in": "PBE", "starting_structure": "a measured one from the Crystallography Open Database", "before_relaxation": {"space_group": "R-3", "cell": {"a": 14.566, "c": 7.778}, "sites": [["Cu", "18f", 0.0039, 0.4065, 0.437], ["H", "18f", 0.04, 0.146, 0.941], ["H", "18f", 0.053, 0.891, 0.18], ["Si", "18f", 0.0418, 0.8244, 0.5413], ["O", "18f", 0.0188, 0.7193, 0.4359], ["O", "18f", 0.0398, 0.8578, 0.0785], ["O", "18f", 0.0656, 0.5588, 0.3806], ["O", "18f", 0.0715, 0.1809, 0.4173]]}}, "measured": ["Measured at an unlisted temperature: a = 14.566 Å and c = 7.778 Å (Ribbe et al., American Mineralogist 62, 807, 1977; COD 9000576). The relaxed volume is 3.7% larger. In the measured cell, the relaxed fractional coordinates put every atom but H within 0.13 Å of its measured place, and every H within 0.27 Å. A measured place of H is often rough, above all where it was found with X-rays, which hardly see H and put it too near the atom that it is bonded to."], "notes_on_the_results": {"notes": ["Relaxed CuSiO₃·H₂O: space group R-3, 48 atoms in the primitive cell, 10.29 Å³ per atom, 3.18 g/cm³", "Neighbours: Cu has 5 O (4 at 1.96 to 2.01 and 1 at 2.57 Å) [1 more O at 2.81 Å]. H1 has 1 O at 1.00 Å, and faces 1 O at 1.65 Å (O–H···O 163°). H2 has 1 O at 0.98 Å, and faces 1 O at 1.90 Å (O–H···O 168°). Si has 4 O (1 at 1.63, 1 at 1.64 and 2 at 1.66 Å) [SiO₄ tetrahedron, angles 106 to 112°]. O1 and O3 have 1 Si at 1.63 to 1.64 Å and 2 Cu at 1.96 to 2.01 Å. O2 has 2 H at 0.98 and 1.00 Å (110° apart) and 1 Cu at 2.57 Å. O4 has 2 Si at 1.66 Å (130° apart). The shortest Cu–Cu distance is 3.01 Å, Si–Si 3.02 Å and Cu–Si 3.13 Å.", "DFT ends in this structure both from the starting structure and from a learned potential's guess.", "Formation energy: −1.524 eV per atom, from fcc Cu (space group Fm-3m), H₂ molecules, Si (space group Fd-3m) and O₂ molecules.", "Magnetism: antiferromagnetic, with no net moment. Spins are opposed in all of the Cu–Cu pairs at 3.01 Å and in all at 3.18 Å. The spins form (001) layers 1.0 to 1.6 Å apart, two up and two down. The moments within atomic spheres, whose radii are about 0.4 of each atom's shortest bond and so grow with it, are Cu ±0.59 μB.", "This is the lowest state found from 13 collinear starts. On the structure relaxed from parallel spins, rougher runs with fewer k-points give the states these energies in meV per Cu, by the share of Cu–Cu pairs that are opposed: this order (all at 2.99 Å and all at 3.19 Å), −28; all at 2.99 Å and 2/3 at 3.19 Å, −22; none at 2.99 Å and all at 3.19 Å, −21; 2/3 at 2.99 Å and 2/3 at 3.19 Å, −18.9; parallel, 0. With each relaxed and with the full k-points, this state lies 31 meV per Cu below parallel spins. The list leaves out further states, from −16.4 up.", "Band gap (PBE): 0.95 eV, direct. That is in the zone of the magnetic cell, which is twice as large as the crystal's primitive cell and folds its bands."]}, "run_times": {"this_calculation": ["The learned potential PET-MAD, first guess at the structure, which DFT may not use (48 atoms): 19 s on 4 vCPUs (Intel Xeon).", "PBE single point, 17 runs (spin-polarised): from 9 s (48 atoms, 28 k-points, light settings) to 34 s (96 atoms, 16 k-points, light settings) on 16 vCPUs, summing to 5.4 min.", "PBE single point (48 atoms, 28 k-points, light settings): 18 s on 4 vCPUs (Intel Xeon).", "PBE relaxation, 5 runs (spin-polarised): from 14 s (48 atoms, 3×3×3 k-mesh, 7 steps) to 38 s (48 atoms, 80 k-points, 2 steps) on 16 vCPUs (AMD EPYC), summing to 2.2 min.", "PBE single point with band energies, 2 runs (96 atoms, 54 k-points, spin-polarised): 47 s (bands at 26 k-points) and 75 s (bands at 6 k-points) on 16 vCPUs (AMD EPYC).", "Together these used 2.6 vCPU-hours."]}}